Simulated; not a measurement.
{"compound": "CdBr2", "formula": "Br2Cd", "g_per_mol": 272.2, "ligands_with_charges_guessed_from_their_bond_lengths": {"Br": "[Br-]"}, "crystal": "The start is a measured structure (Mitchell, 1962, Zeitschrift fuer Kristallographie, Kristallgeometrie, Kristallphysik, Kristallchemie (-144,1977) 117 309; COD 8104257). As it's used here, it's in P6_3mc and is made of endless layers, with 2 Br2Cd in a primitive cell.", "method": "Plane-wave PAW DFT in VASP 6.6.1, at 520 eV, without spin–orbit coupling. rev-vdW-DF2 relaxed the crystal, with its cell and in its starting symmetry unless a mode at Γ proved clearly unstable, and the free molecule. r²SCAN-D4, r²SCAN+rVV10 and, in all but the dearest crystals, PBE0-D4 are single points on those structures. The compound is taken to stay this crystal and to evaporate whole: melting, other crystal forms, the loss of a ligand and decomposition weren't calculated, so a value doesn't show that it can be sublimed. Each molecule is in a cube that keeps it over 9 Å from its images, with a dipole correction. The crystal's k-mesh is 4×4×2 for its energies, in a primitive cell of 4.0×4.0×12.6 Å. PBE0's exact exchange is cut off at 7 Å in both phases. No other size of molecule was tried in the vapour. Every method shares rev-vdW-DF2's harmonic vibrations. The crystal has no thermal expansion or disorder, which overstates the entropy of sublimation and the pressure. The gas is ideal, with one conformer and any mirror image. Above its melting point the real pressure is the liquid's, which is lower. The vibrations come from finite differences, of 0.007 Å in the gas and 0.007 Å in the crystal, in a cell of 54 atoms at one k-point, with Phonopy and no dipole–dipole correction. Imaginary modes count as real, and none as under 8 cm⁻¹.", "known_errors": ["In a check against measurements, rev-vdW-DF2 met our marks for enthalpies and temperatures, but missed our mark for changes between like compounds. They're mostly halides, carbonyls, cyclopentadienyls and β-diketonates, with no amide or alkoxide. Some vibrations, single points and gases' shapes were redone after its first scores.", "On 69 measured crystals the enthalpy's mean error was 13% in rev-vdW-DF2, 13% in r²SCAN-D4, 19% in r²SCAN+rVV10 and 11% in PBE0-D4, with biases of +8%, +3%, +17% and +3%. Part of that is the measurements', as two of one compound differ by 13% on average, in the 39 that have several. In rev-vdW-DF2 the change between 92 like pairs was off by 14 kJ/mol (81% of its mean size), with the right sign in 40 of the 53 changes of 10 kJ/mol or more.", "On 29, the kelvins at which a measured pressure is reached were off by 8%, 12%, 8% and 12%, in that order of methods, and the pressures by a mean 1.0, 1.6, 1.0 and 1.7 powers of ten. For the 16 metal-organics, hypothetical packings included, log10 of the calculated pressure over the measured one averaged +1.2, +1.9, +0.1 and +2.4, and 9 M(acac)3's entropies of sublimation were 12 to 20% too high, which r²SCAN+rVV10's high enthalpies offset.", "Hypothetical packings were off by 24% in 25 enthalpies and 15% in 6 temperatures, in rev-vdW-DF2. The worst temperature, ZrBr4's, was off by -44%.", "A second DFT program, our DFT code, repeated 44 early crystals' static energies on the same structures. It differed by a mean 1.5% in r²SCAN+rVV10, but was always lower in rev-vdW-DF2: by 4 to 7% for compounds with carbon, and by up to 18% for halides.", "In small crystals, 680 eV (six tested) or finer grids (five) moved the static energies by 0.6% at most. Another 3 Å on the least vacuum and the mesh's least repeat (eleven) moved them by up to 0.3%, or 2% in SbI3. A larger cell for the vibrations moved six crystals' entropies by up to 1.6%, and their lowest optical modes by up to 7%, but in 39 whose first cell had forces of over 0.04 eV/Å it moved the entropy by up to 6%, and in 17 of those a low mode by 10 to 58%. ", "For a random 30 early molecules of over 35 atoms, a longer search of the gas's shapes, from another seed, gained at most 0.6 kJ/mol (0.3% of the static energy). "], "spin": {"net_unpaired_electrons": "0", "about": "No other spin of the crystal's own molecule was calculated."}, "sublimation": [{"change": "CdBr2, crystal → CdBr2, gas", "static_energy_kJ_per_mol": {"rev-vdW-DF2": 153.2, "r²SCAN-D4": 168.6, "r²SCAN+rVV10": 180.2, "PBE0-D4": 171.3, "range": "27.0 kJ/mol, 16% of their mean size"}, "enthalpy_at_298_K_kJ_per_mol": {"rev-vdW-DF2": 149.7, "r²SCAN-D4": 165.1, "r²SCAN+rVV10": 176.7, "PBE0-D4": 167.8, "range": "27.0 kJ/mol, 16% of their mean size"}, "entropy_at_298_K_and_1_bar_J_per_mol_K": 169, "zero_point_change_kJ_per_mol": -1.5}, {"change": "2 CdBr2, crystal → Cd2Br4 (the dimer), gas", "static_energy_kJ_per_mol": {"rev-vdW-DF2": 229.5, "r²SCAN-D4": 244.6, "r²SCAN+rVV10": 264.0, "PBE0-D4": 253.7, "range": "34.5 kJ/mol, 14% of their mean size"}, "enthalpy_at_298_K_kJ_per_mol": {"rev-vdW-DF2": 224.7, "r²SCAN-D4": 239.9, "r²SCAN+rVV10": 259.3, "PBE0-D4": 248.9, "range": "34.6 kJ/mol, 14% of their mean size"}, "entropy_at_298_K_and_1_bar_J_per_mol_K": 231, "zero_point_change_kJ_per_mol": -2.1}], "vapour_pressure_over_the_crystal": {"°C": [25, 350, 400, 450], "log10_Pa": {"rev-vdW-DF2": [-12.4, 1.1, 2.0, 2.8], "r²SCAN-D4": [-15.1, -0.2, 0.8, 1.7], "r²SCAN+rVV10": [-17.1, -1.1, -0.1, 0.9], "PBE0-D4": [-15.6, -0.4, 0.6, 1.5], "range": [4.7, 2.2, 2.1, 1.9]}, "K_at_which_it_is_133_Pa_(1_Torr)": {"rev-vdW-DF2": 679, "r²SCAN-D4": 751, "r²SCAN+rVV10": 806, "PBE0-D4": 764, "range": "127 K, 17% of their mean size"}, "share_of_the_molecules_there": {"CdBr2": {"rev-vdW-DF2": 1.0, "r²SCAN-D4": 0.99, "r²SCAN+rVV10": 0.99, "PBE0-D4": 1.0}, "Cd2Br4 (the dimer)": {"rev-vdW-DF2": 0.0028, "r²SCAN-D4": 0.0098, "r²SCAN+rVV10": 0.0069, "PBE0-D4": 0.0044}}}, "parts_of_the_first_static_energy_kJ_per_mol": {"the_D4_term_of_r²SCAN-D4": 27.8, "the_D4_term_of_PBE0-D4": 70.2}, "in_rev-vdW-DF2": {"crystal": {"density_g_per_cm3": 5.143, "lowest_optical_modes_at_Γ_cm-1": "20 20 35 72 72 75 75 106 106 108 108 134", "space_group": "P6_3mc", "hall_symbol": "P 6c -2c", "cell_Å_and_degrees": [4.021, 4.021, 12.555, 90.0, 90.0, 120.0], "fractional_sites": "Cd 0.3333 0.6667 0.3750; Br 0.6667 0.3333 0.5005; Br 0.0000 0.0000 0.2494"}, "gas": {"CdBr2": {"search": "The learned potential OrbMol-v2 relaxed 16 shaken starts, with its groups turned and its ligands swung about the metal. DFT relaxed the shape that it has in the crystal's start, and the potential's lowest. They ended within 0.3 kJ/mol.", "net_unpaired_electrons": 0, "ligand_atoms_at_bonding_distance": "Cd has 2 Br", "dipole_D": 0.0, "symmetry_within_0.3_Å": {"symmetry_number": 2}, "lowest_modes_cm-1": "61 61 197 308", "structure_Å": "Cd 0.000 0.000 0.000; Br -1.361 1.537 1.270; Br 1.362 -1.536 -1.270"}, "Cd2Br4 (the dimer)": {"search": "The learned potential OrbMol-v2 relaxed 24 shaken starts, with its groups turned and its ligands swung about the metal. DFT relaxed the shape that it has in the crystal's start, and the potential's lowest. They ended within 0.3 kJ/mol.", "net_unpaired_electrons": 0, "ligand_atoms_at_bonding_distance": "Cd has 3 Br (×2)", "dipole_D": 0.0, "symmetry_within_0.3_Å": {"symmetry_number": 4}, "lowest_modes_cm-1": "12 25 31 50 63 66 133 149 166 171 254 263", "structure_Å": "Cd 1.026 -0.919 1.184; Cd -1.026 0.919 -1.184; Br 2.405 -2.154 2.775; Br -2.405 2.154 -2.775; Br 1.038 1.575 0.323; Br -1.038 -1.575 -0.323"}}}, "run_times": ["rev-vdW-DF2 relaxation of a crystal and its cell in VASP (6 atoms): 42 s on 16 vCPUs (AMD EPYC).", "rev-vdW-DF2 force constants of a crystal by finite differences in VASP (54 atoms): 360 s on 16 vCPUs (AMD EPYC).", "phonons and free energies from the force constants, in Phonopy (6 atoms): 3 s on 4 vCPUs (AMD EPYC).", "single points on a crystal, up to r²SCAN+rVV10, in VASP (6 atoms): 52 s on 16 vCPUs (AMD EPYC).", "single points on a crystal, up to PBE0, in VASP (6 atoms): 195 s on 16 vCPUs (AMD EPYC).", "a search of a molecule's shapes, with the learned potential OrbMol-v2, 2 runs (3 to 6 atoms): 12 to 15 s each on 8 vCPUs (AMD EPYC).", "rev-vdW-DF2 relaxation of a molecule in VASP, 4 runs (3 to 6 atoms): 96 to 328 s each on 16 vCPUs (AMD EPYC, Intel Xeon).", "rev-vdW-DF2 force constants of a molecule by finite differences in VASP, 2 runs (3 to 6 atoms): 468 to 571 s each on 16 vCPUs (AMD EPYC).", "single points on a molecule, up to r²SCAN+rVV10, in VASP, 2 runs (3 to 6 atoms): 112 to 225 s each on 16 vCPUs (AMD EPYC).", "single points on a molecule, up to PBE0, in VASP, 2 runs (3 to 6 atoms): 67 to 168 s each on 16 vCPUs (AMD EPYC, Intel Xeon)."]}